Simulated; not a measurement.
{"formula": "Rb3LiSi4", "space_group": "Pnma", "property": "electric field gradients and quadrupole couplings", "method": {"name": "r²SCAN", "program": "dft", "known_error": "In our tests on 74 crystals, 83 quadrupole couplings of various elements lay typically 10% from the measured ones, and within 25% four times in five, though small ones can be far off."}, "notes": ["The gradients are for atoms at rest. Vzz is the tensor's principal value of largest size. A coupling is the size of eQVzz/h, for the isotope's tabulated quadrupole moment Q (Stone, IAEA, INDC(NDS)-0833, 2021). A site's number counts its element's sites in the structure's order.", "The remaining notes are on the crystal's structure and ground state.", "The gap in r²SCAN is typically 20 to 30% too narrow, by our tests."], "structure": {"cell": {"a": 7.875, "b": 9.907, "c": 12.775}, "sites": [["Rb", "4c", 0.1486, 0.25, 0.4006], ["Rb", "8d", 0.1508, 0.0543, 0.6941], ["Li", "4a", 0, 0, 0], ["Si", "4c", 0.0108, 0.25, 0.9205], ["Si", "4c", 0.1339, 0.25, 0.0954], ["Si", "8d", 0.2259, 0.6308, 0.4533]], "relaxed_in": "r²SCAN", "starting_structure": "a guess, made by putting other elements into another crystal's structure, and relaxing or resizing it with learned potentials"}, "values": {"sites": {"Rb1": {"Vzz_1e21_V_per_m2": -3.15, "asymmetry": 0.25, "isotope": "87Rb", "quadrupole_coupling_size_MHz": 10.2, "highest_NQR_line_MHz": 5.14}, "Rb2": {"Vzz_1e21_V_per_m2": -6.05, "asymmetry": 0.73, "isotope": "87Rb", "quadrupole_coupling_size_MHz": 19.5, "highest_NQR_line_MHz": 10.6}, "Li": {"Vzz_1e21_V_per_m2": -0.193, "asymmetry": 0.06, "Vzz_axis": "at 28° to its shortest bond (to Si)", "isotope": "7Li", "quadrupole_coupling_size_MHz": 0.187, "highest_NQR_line_MHz": 0.093}, "Si1": {"Vzz_1e21_V_per_m2": 0.68, "asymmetry": 0.55}, "Si2": {"Vzz_1e21_V_per_m2": 0.66, "asymmetry": 0.68}, "Si3": {"Vzz_1e21_V_per_m2": -1.21, "asymmetry": 0.58}}}, "ground_state": {"method": "r²SCAN", "program": "dft", "energy_above_hull_meV_per_atom": 0, "magnetic_order": "none"}, "notes_on_the_results": {"notes": ["Among the atoms of Li, Vzz lies along 4 different directions."]}, "run_times": {"this_property": ["r²SCAN single point with electric field gradients (32 atoms, 54 k-points): 12 s on 16 vCPUs (AMD EPYC)."]}}